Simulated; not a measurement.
{"series": "W adatoms on faces of W", "what_changes": "the face", "about": "These values are gathered from the members' own records, and the series may have further members that aren't given here. A pair of members is compared in the methods that have both. The methods disagree on it if two put it in opposite orders, each by more than any stated margin, and it's otherwise too close to tell if one is within that margin. Signs are counted likewise. A percentage is null where the mean size is within the margin. Agreement between methods doesn't show that they're right.", "quantities": [{"quantity": "barrier for hopping, in the easiest direction, in eV", "methods_and_checks": ["Plane-wave PAW in the DFT code. Sites and paths were searched on a learned potential that was corrected to each member's first method, and were converged in every semilocal one, while any hybrid's values are single points. A barrier for hopping is the highest saddle on the lowest route that was found from the adatom's lowest site to a copy of it, less that site's energy. On flat faces, mostly of metals, r²SCAN+rVV10's barriers have a median error of 26% against 87 measurements, which misses our mark of 20%."], "members": [{"member": "W(100)", "note": "Its own record lists a doubt.", "r²SCAN+rVV10": 1.938, "PBEsol": 1.92, "RPBE": 1.935}, {"member": "W(110)", "r²SCAN+rVV10": 0.969, "PBEsol": 0.958, "RPBE": 0.92}, {"member": "W(211)", "note": "Its own record lists a doubt.", "PBEsol": 0.831, "r²SCAN+rVV10": 0.846, "RPBE": 0.807}], "agreement": {"margin": 0.02, "all methods": {"on_each_member's_sign": {"agree": 3, "disagree": 0}, "on_each_pair's_order": {"agree": 3, "disagree": 0}}, "PBEsol against r²SCAN+rVV10": {"on_each_member's_sign": {"agree": 3, "disagree": 0}, "on_each_pair's_order": {"agree": 3, "disagree": 0}, "mean_difference": -0.0147, "mean_absolute_difference_as_percent_of_the_mean_size": 1.2, "mean_absolute_difference_in_changes_between_members_as_percent_of_their_mean_size": 0.6}, "RPBE against r²SCAN+rVV10": {"on_each_member's_sign": {"agree": 3, "disagree": 0}, "on_each_pair's_order": {"agree": 3, "disagree": 0}, "mean_difference": -0.0303, "mean_absolute_difference_as_percent_of_the_mean_size": 2.4, "mean_absolute_difference_in_changes_between_members_as_percent_of_their_mean_size": 4.2}}}, {"quantity": "barrier for exchange with a surface atom, in eV", "methods_and_checks": ["Plane-wave PAW in the DFT code. Sites and paths were searched on a learned potential that was corrected to each member's first method, and were converged in every semilocal one, while any hybrid's values are single points. In an exchange the adatom takes a surface atom's place, and that atom becomes the adatom. On flat faces, mostly of metals, r²SCAN+rVV10's barriers have a median error of 26% against 87 measurements, which misses our mark of 20%."], "members": [{"member": "W(100)", "note": "Its own record lists a doubt.", "r²SCAN+rVV10": 2.207, "PBEsol": 2.009, "RPBE": 2.079}, {"member": "W(211)", "note": "Its own record lists a doubt.", "PBEsol": 1.838, "r²SCAN+rVV10": 1.927, "RPBE": 1.772}], "agreement": {"margin": 0.02, "all methods": {"on_each_member's_sign": {"agree": 2, "disagree": 0}, "on_each_pair's_order": {"agree": 1, "disagree": 0}}, "PBEsol against r²SCAN+rVV10": {"on_each_member's_sign": {"agree": 2, "disagree": 0}, "on_each_pair's_order": {"agree": 1, "disagree": 0}, "mean_difference": -0.143, "mean_absolute_difference_as_percent_of_the_mean_size": 6.9, "mean_absolute_difference_in_changes_between_members_as_percent_of_their_mean_size": 38.9}, "RPBE against r²SCAN+rVV10": {"on_each_member's_sign": {"agree": 2, "disagree": 0}, "on_each_pair's_order": {"agree": 1, "disagree": 0}, "mean_difference": -0.141, "mean_absolute_difference_as_percent_of_the_mean_size": 6.8, "mean_absolute_difference_in_changes_between_members_as_percent_of_their_mean_size": 9.6}}}, {"quantity": "adsorption energy, in eV", "methods_and_checks": ["Plane-wave PAW in the DFT code. Sites and paths were searched on a learned potential that was corrected to each member's first method, and were converged in every semilocal one, while any hybrid's values are single points. An adsorption energy is from the clean slab and the free atom, and is negative where the atom binds. Against 26 measured adsorption energies of metal atoms, nearly all on metals, r²SCAN+rVV10's median error is 26% (0.53 eV; always guessing the measured median gives 15%), and it binds too strongly in 21. That misses our mark of 10%."], "members": [{"member": "W(100)", "note": "Its own record lists a doubt.", "r²SCAN+rVV10": -7.75, "PBEsol": -8.711, "RPBE": -7.257}, {"member": "W(110)", "r²SCAN+rVV10": -6.984, "PBEsol": -7.724, "RPBE": -6.52}, {"member": "W(211)", "note": "Its own record lists a doubt.", "PBEsol": -8.157, "r²SCAN+rVV10": -7.295, "RPBE": -6.77}], "agreement": {"margin": 0.02, "all methods": {"on_each_member's_sign": {"agree": 3, "disagree": 0}, "on_each_pair's_order": {"agree": 3, "disagree": 0}}, "PBEsol against r²SCAN+rVV10": {"on_each_member's_sign": {"agree": 3, "disagree": 0}, "on_each_pair's_order": {"agree": 3, "disagree": 0}, "mean_difference": -0.854, "mean_absolute_difference_as_percent_of_the_mean_size": 11.6, "mean_absolute_difference_in_changes_between_members_as_percent_of_their_mean_size": 28.9}, "RPBE against r²SCAN+rVV10": {"on_each_member's_sign": {"agree": 3, "disagree": 0}, "on_each_pair's_order": {"agree": 3, "disagree": 0}, "mean_difference": 0.494, "mean_absolute_difference_as_percent_of_the_mean_size": 6.7, "mean_absolute_difference_in_changes_between_members_as_percent_of_their_mean_size": 8.0}}}]}